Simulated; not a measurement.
{"formula": "Pd3Ag5Au2", "space_group": "P-1", "property": "electric field gradients and quadrupole couplings", "method": {"name": "r²SCAN", "program": "our DFT code", "known_error": "These runs use's own PAW data, which differ from the ground state's."}, "notes": ["The gradients are for atoms at rest. Vzz is the tensor's principal value of largest size. A coupling is the size of eQVzz/h, for the isotope's tabulated quadrupole moment Q (Stone, IAEA, INDC(NDS)-0833, 2021). A site's number counts its element's sites in the structure's order.", "Spin–orbit coupling is left out, which can move the gradients at and beside Au. In our tests it moved some heavy elements' by next to nothing, and Bi's in Bi₂Se₃ by over half."], "caution": "Some of these results are doubtful; see the notes after them.", "structure": {"cell": {"a": 7.556, "b": 7.559, "c": 7.554, "alpha": 106.38, "beta": 115.07, "gamma": 106.94}, "sites": [["Pd", "2i", 0.0214, 0.4474, 0.1725], ["Pd", "2i", 0.2248, 0.049, 0.5751], ["Pd", "2i", 0.4277, 0.6526, 0.977], ["Ag", "2i", 0.0756, 0.3501, 0.5286], ["Ag", "2i", 0.1256, 0.2522, 0.8731], ["Ag", "2i", 0.174, 0.151, 0.2273], ["Ag", "2i", 0.3228, 0.8471, 0.2727], ["Ag", "2i", 0.3729, 0.7473, 0.6214], ["Au", "2i", 0.2744, 0.9479, 0.922], ["Au", "2i", 0.4735, 0.5507, 0.3196]], "relaxed_in": "r²SCAN", "starting_structure": "a calculated one from the Alexandria database"}, "values": {"sites": {"Pd1": {"Vzz_1e21_V_per_m2": 1.38, "asymmetry": 0.54, "isotope": "105Pd", "quadrupole_coupling_size_MHz": 22.0, "highest_NQR_line_MHz": 6.28}, "Pd2": {"Vzz_1e21_V_per_m2": -0.81, "asymmetry": 0.68, "isotope": "105Pd", "quadrupole_coupling_size_MHz": 12.9, "highest_NQR_line_MHz": 3.6}, "Pd3": {"Vzz_1e21_V_per_m2": 0.78, "asymmetry": 0.61, "isotope": "105Pd", "quadrupole_coupling_size_MHz": 12.4, "highest_NQR_line_MHz": 3.5}, "Ag1": {"Vzz_1e21_V_per_m2": -1.02, "asymmetry": 0.29}, "Ag2": {"Vzz_1e21_V_per_m2": 1.83, "asymmetry": 0.68}, "Ag3": {"Vzz_1e21_V_per_m2": -0.76, "asymmetry": 0.89}, "Ag4": {"Vzz_1e21_V_per_m2": -1.44, "asymmetry": 0.42}, "Ag5": {"Vzz_1e21_V_per_m2": 2.33, "asymmetry": 0.31}, "Au1": {"Vzz_1e21_V_per_m2": -5.51, "asymmetry": 0.85, "Vzz_axis": "at 15° to its shortest bond (to Pd)", "isotope": "197Au", "quadrupole_coupling_size_MHz": 72.9, "highest_NQR_line_MHz": 40.6}, "Au2": {"Vzz_1e21_V_per_m2": -2.98, "asymmetry": 0.3, "Vzz_axis": "at 35° to its shortest bond (to Pd)", "isotope": "197Au", "quadrupole_coupling_size_MHz": 39.4, "highest_NQR_line_MHz": 20.0}}}, "ground_state": {"method": "r²SCAN", "program": "our DFT code", "energy_above_hull_meV_per_atom": 9, "magnetic_order": "none"}, "notes_on_the_results": {"notes": ["At Au2, a coarser mesh of k-points changes the gradient by 6%.", "By Löwdin's projections in our DFT code, Au1's d orbitals hold 9.78 electrons, and dxy + dx²−y² − (dxz + dyz)/2 − dz² is +0.01, with z along the axis of Vzz; Au2's d orbitals hold 9.78 electrons, and dxy + dx²−y² − (dxz + dyz)/2 − dz² is 0.00, with z along the axis of Vzz. These counts move charge from anions to cations, so they compare only between sites with like neighbours, and to about 0.03 electron. A positive imbalance makes Vzz more positive, but uneven p orbitals, which aren't counted, often outweigh it.", "The gradient at Pd1, Pd2 and Pd3 is what is left of large parts that cancel. In our repeats of gradients over 0.3 × 10²¹ V/m² that passed our other checks, our DFT code's and VASP's sizes differed by over a quarter at 3 of 36 sites of Pd.", "The gradient at Au1 and Au2 is less sure than the known error says. Those of linear gold(I) were 11 to 38% too small, and those of square-planar gold(III) up to 1.9 mm/s off, most of all where the measured one is near zero.", "At Pd1, Pd2, Pd3, Ag1, Ag2, Ag3, Ag4 and Ag5, a coarser mesh of k-points may change the gradient by up to a quarter, or by 0.04 × 10²¹ V/m² where it is small.", "Where the asymmetry is near 1, Vzz's sign and axis say little."]}, "run_times": {"this_property": ["Our DFT code, r²SCAN single point with electric field gradients (20 atoms, 648 k-points): 1.7 min on 16 vCPUs (Intel Xeon).", "Our DFT code, r²SCAN single point with electric field gradients on a coarser k-mesh as a check (20 atoms, 294 k-points): 68 s on 16 vCPUs (Intel Xeon).", "Our DFT code, r²SCAN single point (20 atoms, 294 k-points): 1.9 min on 16 vCPUs (Intel Xeon).", "Together these used 75 vCPU-minutes."]}}